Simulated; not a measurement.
{"formula": "SmCo2P2", "space_group": "I4/mmm", "property": "altermagnetism and spin splitting", "method": {"name": "r²SCAN", "program": "our DFT code", "known_error": "Its classing of a given order agreed with a second analysis for all 137 antiferromagnets in our tests, so it is as sure as the calculated order and structure."}, "notes": ["In the calculated order, spins are parallel out to 3.88 Å, and opposed in all of the Co–Co pairs at 4.74 Å and in 2/3 at 5.48 Å. The real crystal's pattern can be another.", "The class leaves out the moments of the 4f electrons that are held in the core, and so holds only while those have no order of their own.", "The remaining notes are on the crystal's structure and ground state.", "Sm is calculated as trivalent, with its 4f electrons held in the core, so their moment and levels are left out. Its PAW file is pslibrary's, regenerated with an added f projector that was set by agreement with VASP.", "r²SCAN can give a metal moments that are too large, or that the real one lacks, and can choose the wrong order."], "caution": "The crystal's structure or ground state is in some doubt; see the notes after the results.", "structure": {"cell": {"a": 3.876, "c": 9.484}, "sites": [["Sm", "2a", 0, 0, 0], ["Co", "4d", 0, 0.5, 0.25], ["P", "4e", 0, 0, 0.367]], "relaxed_in": "r²SCAN", "starting_structure": "a calculated one from the Materials Project"}, "values": {"is_altermagnet_without_4f_moments": false, "largest_spin_moment_within_a_sphere_without_4f_moments_μB": 0.9}, "ground_state": {"method": "r²SCAN", "program": "our DFT code", "energy_above_hull_meV_per_atom": 0, "magnetic_order_without_4f_moments": "antiferromagnetic", "kind_of_order_is_decided_in_this_method": false}, "notes_on_the_results": {"notes": ["It isn't an altermagnet, since a translation takes one spin's atoms to the other's, which makes the two spins' bands the same at every k-point. None of the orders that were searched is one.", "The remaining notes are on the crystal's structure and ground state.", "Learned potentials relaxed some other structures of this formula and put them higher, and DFT didn't calculate them, so one may still be lower.", "The magnetic order is undecided, since the lowest states are too close to rank with confidence."]}}